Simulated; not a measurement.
{"formula": "KTlFe2Br8", "space_group": "P-1", "property": "refractive index and optical absorption", "method": {"name": "r²SCAN+U+rVV10 by independent particles, moved to HSE06's gap, without excitons, local fields, phonons or spin–orbit coupling", "program": "dft", "known_error": "We have no test on magnets, and in our tests on 54 other crystals with direct gaps over 1.2 eV, it missed the refractive index measured below the gap by 3% on average."}, "notes": ["In a magnet one shift for all transitions is crude, and those within an ion's own shell, which colour many such crystals, are missing. If p, d or f levels of Tl form a band edge, spin–orbit coupling mixes them, which can brighten a weak or forbidden transition, though not one that parity forbids.", "Spin–orbit coupling, which is left out, narrows the band gap by an estimated 0.05 eV, and may move the onsets by as much.", "The onsets share the error of HSE06's gap. In our tests on 44 magnetic insulators of 3d metals, HSE06 missed the measured gap, mostly an edge of absorption, by 0.7 eV on average, and was usually too wide.", "The remaining notes are on the crystal's structure and ground state.", "In our tests on five chlorides and bromides, the gap in r²SCAN with a U was up to 1.5 eV too narrow.", "r²SCAN+U+rVV10 can choose the wrong magnetic order, or give one to a crystal that really has none."], "values": {"refractive_index_at_long_wavelengths": 1.91, "electronic_permittivity": 3.64, "refractive_index_at_589_nm": 2.03, "refractive_index_at_589_nm_by_polarisation": {"at 26° from b": 1.98, "at 51° from c": 2.03, "at 41° from c": 2.06}, "birefringence_at_long_wavelengths": 0.066, "birefringence_at_589_nm": 0.082, "abbe_number": 8.0, "onset_of_direct_absorption_at_1_per_μm_eV": 3.02, "onset_above_band_gap_eV": 0.07, "onset_of_direct_absorption_at_10_per_μm_eV": 3.15, "direct_absorption_at_589_nm_per_μm": 0, "efficiency_of_an_ideal_solar_cell_0.5_μm_thick_by_direct_absorption_percent": 4.4}, "structure": {"cell": {"a": 6.153, "b": 6.61, "c": 10.972, "alpha": 89.76, "beta": 89.98, "gamma": 70.42}, "sites": [["K", "1a", 0, 0, 0], ["Tl", "1b", 0, 0, 0.5], ["Fe", "2i", 0.4714, 0.4166, 0.2509], ["Br", "2i", 0.1332, 0.629, 0.748], ["Br", "2i", 0.2539, 0.7869, 0.2491], ["Br", "2i", 0.4033, 0.2614, 0.4337], ["Br", "2i", 0.4056, 0.2589, 0.069]], "relaxed_in": "r²SCAN+U+rVV10 (U = 2.5 eV on Fe)", "starting_structure": "a calculated one from the Alexandria database"}, "ground_state": {"method": "r²SCAN+U+rVV10", "program": "dft", "energy_above_hull_meV_per_atom": 39, "magnetic_order": "antiferromagnetic"}, "notes_on_the_results": {"notes": ["Every transition is moved up by 0.79 eV, which makes the least direct gap 2.96 eV, as in HSE06. That is also its band gap, to within 0.02 eV.", "The transition across r²SCAN+U+rVV10's least direct gap is weak: its Kane energy 2|p|²/m is 0.04 eV, as a mean over polarisations. That is summed over the 2 transitions within about 0.03 eV of the lowest. The first transition at that point whose mean Kane energy is 1 eV or more lies 3.04 eV higher.", "The polarisations' onsets lie close together: their spread, from where one reaches 1 per μm to where all do, is 0.05 eV.", "Up to 10 eV, the mean ε₂, smoothed by 0.1 eV, has peaks of 3.7 at 3.4 eV, 1.5 at 5.5 eV and 3.6 at 6.5 eV.", "Sunlight (AM1.5G) offers 2.1 mA/cm² above the band gap of 2.95 eV, of which a film 500 nm thick on a mirror, with no reflection at its front, absorbs 1.8. With only the radiative loss of a perfect absorber with that gap, a film's efficiency would be 4.4%.", "The remaining notes are on the crystal's structure and ground state.", "The crystal's relaxation began in space group C2/m with 12 atoms in the primitive cell, and didn't keep that symmetry."]}, "run_times": {"this_property": ["HSE06 single point with band energies (24 atoms, 8 k-points, bands at 9 k-points, spin-polarised): 2.2 min on 32 vCPUs (Intel Xeon).", "r²SCAN+U+rVV10 single point with independent-particle optics (24 atoms, 64 k-points, 273 bands, k·p interpolation between the k-points, spin-polarised): 8.9 min on 16 vCPUs (Intel Xeon).", "r²SCAN+U+rVV10 single point with independent-particle optics (24 atoms, 64 k-points, 1 k-point for the optics, 69 empty bands, spin-polarised): 92 s on 16 vCPUs (Intel Xeon).", "Together these used 4.0 vCPU-hours."]}}